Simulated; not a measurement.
{"formula": "NbMnCoPt", "space_group": "Pmmm", "property": "optical response and colour of a metal", "method": {"name": "r²SCAN", "program": "dft", "known_error": "In our tests on 21 metals, its reflectance near 633 nm missed the measured one by 4 percentage points in the median, but by 19 to 28 in copper, TiN and AuAl₂, and in an earlier test by 38 in VN."}, "notes": ["The spectrum is that of independent particles, without local fields or spin–orbit coupling. The free electrons' damping isn't calculated, but taken as 0.1 eV. The transitions between bands are smeared by 0.1 eV, and their lifetimes, which would smooth peaks and dips, are left out.", "A reflectance is a flat surface's at normal incidence, and the colour is that of its mirror reflection in daylight. They and ε are means over polarisations. The film is free-standing and has that mean ε, and the sunlight is AM1.5G. The sphere is far smaller than the wavelength, and a value for a range is a mean over photon energy.", "These are the figures of the magnetic order that is given, and can change much with that order. The plasma energy and colour can be far off if the moments are false.", "The lowest plasmon is taken as the first energy at which ε₁ rises through zero with an ε₂ under 2, or under 5 if that zero is sharp. The strongest peak of energy loss can lie far higher. Over 8 eV ε₁ often grazes zero, so the plasmon can be many eV wide, and another zero could have counted. Its energy hasn't been tested against measurement.", "The remaining notes are on the crystal's structure and ground state.", "r²SCAN puts the magnetic metals Cr, Fe and Co too low in energy beside many of their compounds, so one that has been made can seem unstable, most of all where that element is among its competing phases.", "r²SCAN can give a metal moments that are too large, or that the real one lacks, and can choose the wrong order."], "values": {"unscreened_plasma_energy_of_free_electrons_eV": 4.42, "least_unscreened_plasma_energy_over_polarisations_eV": 3.83, "polarisation_of_plasmon_and_onset": "along b", "lowest_plasmon_eV": 13.06, "interband_onset_eV": null, "reflectance_percent": {"450 nm": 61, "550 nm": 62, "633 nm": 61, "650 nm": 60}, "permittivity_at_633_nm": {"ε1": 12, "ε2": 40}, "interband_ε2": {"0.5 eV": 24, "0.75 eV": 19, "1 eV": 20, "1.25 eV": 26, "1.5 eV": 35, "2 eV": 41, "3 eV": 26, "5 eV": 8.2}, "colour_CIELAB": {"L*": 83, "a*": 0, "b*": 1, "C*": 1}, "sunlight_absorbed_by_an_opaque_piece_percent": 41, "daylight_through_a_10_nm_film_percent": 11, "width_of_hyperbolic_range_eV": 0.0, "absorption_of_a_small_sphere_in_water_um2_per_um3": {"400 to 700 nm": 8.0, "700 to 1350 nm": 2.8}, "mean_interband_ε2_from_800_to_2500_nm": 24}, "structure": {"cell": {"a": 3.73, "b": 3.791, "c": 3.963}, "sites": [["Nb", "1a", 0, 0, 0], ["Mn", "1d", 0.5, 0, 0.5], ["Co", "1f", 0.5, 0.5, 0], ["Pt", "1g", 0, 0.5, 0.5]], "relaxed_in": "r²SCAN", "starting_structure": "a calculated one from the Alexandria database"}, "ground_state": {"method": "r²SCAN", "program": "dft", "energy_above_hull_meV_per_atom": 155, "magnetic_order": "ferrimagnetic"}, "notes_on_the_results": {"notes": ["The free electrons' plasma energy is 4.42 eV (4.6 along a, 4.7 along b and 3.8 along c). The plasmon is given for light polarised along b, where the crystal conducts best. That polarisation's ε₁ first rises through zero at 0.88 eV, but with an ε₂ of 17 that is too damped to count as a plasmon. The lowest zero that is sharp, or has little loss, is the plasmon at 13.06 eV.", "Up to 8 eV, the mean ε₂ of the transitions between bands has a local peak of 41 at 2.0 eV. For light polarised along b, the ε₂ of the transitions between bands is already over 1 at 0.3 eV, the lowest energy that is looked at, so no onset is given. A clear window, in which it stays under 1 just above the plasmon, is looked for only where the plasmon lies under 5 eV.", "At 633 nm, depending on the polarisation, it reflects 58% along a, 60% along b and 65% along c, a contrast of 7 points.", "The absorption of a small sphere of it in water has no strong, clear peak between 0.5 and 5 eV, but rises to 64 μm² per μm³ by 5 eV. The sphere's plasmon needs ε₁ near −3.5 and a small ε₂.", "From 2.08 eV to 2.50 eV, ε₁ is negative for one polarisation and positive for another, and that is the widest of several such stretches. But to count as hyperbolic it has to be larger in size than ε₂ in both, and no such range is 0.05 eV wide. Within that stretch it comes nearest at 2.24 eV, where ε is 9.1 + 34i along a, 0.99 + 37i along b and −6.9 + 35i along c."]}, "run_times": {"this_property": ["r²SCAN single point with independent-particle optics (4 atoms, 3,718 k-points, 1,859-point k-mesh for the optics, 72 bands, k·p interpolation between the k-points, spin-polarised): 54 s on 16 vCPUs (AMD EPYC)."]}}